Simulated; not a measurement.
{"what": "The least recoil energy that knocks GaF off a surface, as in sputtering and in the ion step of plasma atomic layer etching", "surface": "GaN(10-10), with one F on each top Ga and one H on each top N", "kick": "It's given to the group GaF, led by its Ga, along the outward normal. All its atoms get the same velocity, whereas a real collision usually hits one. Of a recoil of the Ga alone, only 79% would be the motion of the group as a whole, so its threshold could be quite different.", "series": "Other records change the material, its ending, the modifier, its coverage, the kicked atoms or the angle.", "method": "Born–Oppenheimer molecular dynamics in plane-wave PAW DFT, with r²SCAN in VASP, a cutoff of 400 eV and no dipole correction. It has Γ alone, Gaussian smearing of 0.08 eV, whose free energy it follows, and the PAW files F, Ga_d, H and N.", "search": "The kicked atoms are given one common velocity, and the rest start still, at 0 K. Velocity Verlet moves them on VASP's forces, with no thermostat and a time step that keeps each move under about 0.1 Å. As bonds stretch, the electrons are solved again from spin-polarised starts, and a lower state is taken. A trial near the threshold then goes back to about where that state became the lower. The energy that it still gains is added to the outward motion of the kicked atoms and their ligands. A trial ends once the leading atom has turned back, or has come clear, with whatever it carries, by 2.5 Å more than the covalent radii's sum and at least 4 Å, or by 0.8 Å less once it's over the whole slab and pulled by under 0.2 eV/Å. One that does neither in 1.6 ps or 700 steps, or that nears the slab's next image, counts as not leaving. One that is clear counts as leaving if it has energy to spare. That is its kinetic energy along the normal, less the binding that remains and the numerical drift of the total energy, of which a hot molecule, or one with atoms that weren't kicked, is charged only its rise's share. The binding comes from the slab and the fragment calculated apart, each neutral and as it stands. Kicks are tried until one that takes it off and one that doesn't lie within 6%. That assumes that a stronger kick never does less, which can fail where the atom runs into others or can take them with it. Where that seemed likely, a weaker kick was tried too.", "limits": "This is one site and one direction, and counts only the first flight. What leaves is taken to be neutral, and the electrons stay in their lowest state that was found. Their total spin is free to change, which a real flight may be too quick for, and would then cost more. There are no vibrations, which would spread the threshold, and no spin–orbit coupling, which would lower it for a heavy open-shell atom. It isn't the ion energy at which sputtering begins, since an ion passes on only part of its energy, and that has to be turned outwards.", "check_against_measurements": "Three thresholds in r²SCAN were checked against electron-beam damage. A threshold's largest part is the energy to free an atom, which was checked by 24 elements' cohesive energies, without zero-point or spin–orbit terms. In r²SCAN those are a mean of 0.36 eV (6%) off, and the differences between elements 0.51 eV (25%), of which 94% have the right sign. The three thresholds meet the marks that were set beforehand, and those differences miss theirs, of 20%. Neither check has a surface of this sort, so it's unchecked.", "slab": "Ga₄₈F₁₂H₁₂N₄₈, over 99 Å². The slab was cut from the bulk crystal, with 4 bilayers and the same ending on its back. That and the lowest 2 bilayers are held. The best arrangements from annealing with the learned potential PET-MAD-S were at most 0.01 eV lower in DFT. Its lattice is r²SCAN+rVV10's, from our DFT code. Its free atoms were relaxed in r²SCAN in VASP, to a largest force of 0.03 eV/Å.", "threshold_in_r²SCAN": {"eV": 10.9, "between_eV": [10.59, 11.17], "found": "as the middle of those two kicks, to within 2.7%", "the_Ga_leaves_just_above_it_as": "GaF", "ratio_to_the_frozen_removal_energy": 1.62}, "the_kicked_atoms": {"about": "In r²SCAN, before the kick. Bonds are judged by distance, up to 1.25 times the covalent radii's sum, but none is counted between a compound's cations, and only one for an H on a non-metal. Bader's charges scatter by about 0.1 e between like atoms.", "kicked_mass_Da": 88.7, "depth_of_the_Ga_under_the_highest_atom_Å": 1.6, "bonds_to_the_rest_Å": {"Ga–N": [1.94, 1.94, 1.94]}, "bonds_within_the_group_Å": {"Ga–F": [1.78]}, "Bader_charges_e": {"the_kicked_Ga": 1.74, "the_whole_group": 1.0, "mean_of_the_atoms_that_hold_it": {"N": -1.58}}, "the_slab's_gap_on_these_k_points_eV": 2.91}, "frozen_removal_energy": {"about": "The energy to take the kicked atoms far away with every atom frozen, theirs and the slab's, as single points on the r²SCAN structure. The slab and the free atoms are each neutral, and each the lowest that a few starting spins led to. The other methods start from r²SCAN's electronic states, and only rVV10 has long-range dispersion. Nothing relaxes, so it's more than a desorption energy.", "eV": {"r²SCAN": 6.73, "r²SCAN+rVV10": 7.05, "PBEsol": 6.75, "RPBE": 5.27, "HSE06": 6.85}, "the_methods": "agree that it costs energy", "spread_eV": 1.77, "spread_%_of_r²SCAN's": 26.4, "moments_in_r²SCAN_μB": {"free GaF": 0, "the slab that is left": 2.0}}, "trials_in_r²SCAN": [{"kick_eV": 9.721, "outcome": "the Ga turned back", "after_fs": 150, "steps_calculated": 100, "highest_rise_of_the_group's_centre_Å": 2.5, "drift_of_the_total_energy_%_of_the_kick": 2.0}, {"kick_eV": 10.59, "outcome": "the Ga turned back", "after_fs": 157, "steps_calculated": 105, "highest_rise_of_the_group's_centre_Å": 2.77, "drift_of_the_total_energy_%_of_the_kick": 2.2}, {"kick_eV": 11.17, "outcome": "GaF leaves", "after_fs": 190, "steps_calculated": 127, "highest_rise_of_the_group's_centre_Å": 3.98, "kinetic_energy_along_the_normal_eV": 0.81, "binding_that_remains_eV": 0.08, "spare_eV": 0.68, "gained_by_changes_of_spin_state_eV": 0.01, "drift_of_the_total_energy_%_of_the_kick": 1.3}, {"kick_eV": 12.15, "outcome": "GaF leaves", "after_fs": 138, "steps_calculated": 92, "highest_rise_of_the_group's_centre_Å": 3.97, "kinetic_energy_along_the_normal_eV": 2.03, "binding_that_remains_eV": 0.07, "spare_eV": 1.93, "gained_by_changes_of_spin_state_eV": 0.03, "drift_of_the_total_energy_%_of_the_kick": 0.5}], "the_slowest_flight_that_left": {"about": "In r²SCAN, after the kick of 11.17 eV. The rise, the kinetic energy and the pull are along the normal, for the centre of mass of the kicked atoms with any ligands that hung on them, less any that have broken away. Their moment is that within the PAW spheres, which hold only part of it.", "columns": ["fs", "rise_Å", "kinetic_energy_eV", "the_cell's_potential_energy_eV", "pull_back_eV_per_Å", "moment_μB"], "rows": [[11.8, 0.57, 9.72, 1.31, 4.46, 0.0], [22.3, 1.02, 7.48, 3.3, 5.28, 0.0], [35.8, 1.51, 4.87, 5.71, 5.1, 0.0], [53.8, 2.02, 2.66, 7.17, 3.58, 0.0], [77.8, 2.51, 1.34, 8.34, 2.28, 0.2], [115.3, 3.02, 0.63, 8.34, 0.08, 0.23], [155.8, 3.52, 0.81, 8.3, -0.23, 0.01]], "hardest_pull_eV_per_Å": 5.38, "at_a_rise_of_Å": 1.25, "as_GaF_comes_clear": {"angle_from_the_normal_deg": 43, "kinetic_energy_of_its_sideways_motion_eV": 0.7, "kinetic_energy_of_its_rotation_and_vibration_eV": 0.0, "kinetic_energy_of_the_slab_eV": 2.0, "largest_move_of_an_atom_of_the_slab_Å": 0.79}}, "tests_of_the_method": {"The frozen removal energy in r²SCAN on a shifted 2×2 mesh": {"eV": 6.79, "difference_eV": 0.06, "difference_%": 1.0}}, "structure": {"about": "In Å, with atoms counted from 0.", "cell": [[10.845, 0.0, 0.0], [-4.937, 9.095, 0.0], [0.0, 0.0, 26.3]], "symbols": ["Ga", "Ga", "Ga", "Ga", "Ga", "Ga", "N", "N", "N", "N", "N", "N", "Ga", "Ga", "Ga", "Ga", "Ga", "Ga", "N", "N", "N", "N", "N", "N", "Ga", "Ga", "Ga", "Ga", "Ga", "Ga", "N", "N", "N", "N", "N", "N", "Ga", "Ga", "Ga", "Ga", "Ga", "Ga", "N", "N", "N", "N", "N", "N", "Ga", "Ga", "Ga", "Ga", "Ga", "Ga", "N", "N", "N", "N", "N", "N", "Ga", "Ga", "Ga", "Ga", "Ga", "Ga", "N", "N", "N", "N", "N", "N", "Ga", "Ga", "Ga", "Ga", "Ga", "Ga", "N", "N", "N", "N", "N", "N", "Ga", "Ga", "Ga", "Ga", "Ga", "Ga", "N", "N", "N", "N", "N", "N", "F", "F", "F", "F", "F", "F", "H", "H", "H", "H", "H", "H", "F", "F", "F", "F", "F", "F", "H", "H", "H", "H", "H", "H"], "positions": [[4.201, 2.25, 3.594], [1.732, 6.798, 3.594], [6.993, 3.766, 3.594], [4.524, 8.314, 3.594], [-1.06, 5.282, 3.594], [1.409, 0.734, 3.594], [3.276, 3.954, 3.599], [0.807, 8.502, 3.599], [6.068, 5.47, 3.599], [8.537, 0.923, 3.599], [-1.985, 6.986, 3.599], [0.484, 2.439, 3.599], [4.343, 5.319, 4.478], [6.811, 0.772, 4.478], [-3.71, 6.835, 4.478], [-1.242, 2.288, 4.478], [-0.918, 8.351, 4.478], [1.55, 3.803, 4.478], [3.421, 7.016, 4.52], [5.89, 2.469, 4.52], [-4.632, 8.532, 4.52], [-2.163, 3.984, 4.52], [3.098, 0.953, 4.52], [0.629, 5.5, 4.52], [5.585, 3.032, 6.345], [3.116, 7.579, 6.344], [-2.469, 4.547, 6.345], [0.0, 0.0, 6.344], [0.324, 6.063, 6.344], [2.792, 1.516, 6.345], [4.654, 4.746, 6.312], [7.122, 0.198, 6.312], [-3.399, 6.262, 6.312], [-0.931, 1.714, 6.311], [-0.607, 7.778, 6.311], [1.862, 3.23, 6.311], [5.746, 6.063, 7.238], [8.214, 1.516, 7.238], [-2.307, 7.579, 7.237], [0.162, 3.032, 7.237], [5.423, 0.0, 7.237], [2.954, 4.548, 7.237], [4.816, 7.777, 7.264], [7.284, 3.23, 7.265], [1.7, 0.198, 7.264], [-0.769, 4.745, 7.264], [4.492, 1.714, 7.264], [2.023, 6.261, 7.264], [6.981, 3.789, 9.108], [4.512, 8.336, 9.107], [-1.072, 5.304, 9.107], [1.396, 0.757, 9.107], [1.72, 6.82, 9.107], [4.189, 2.273, 9.107], [6.05, 5.504, 9.079], [8.519, 0.956, 9.079], [-2.003, 7.02, 9.078], [0.466, 2.472, 9.078], [0.789, 8.535, 9.078], [3.258, 3.988, 9.078], [-3.701, 6.817, 10.007], [-1.232, 2.269, 10.007], [-0.908, 8.332, 10.007], [1.56, 3.785, 10.007], [6.821, 0.753, 10.007], [4.352, 5.301, 10.007], [-4.633, 8.534, 10.038], [-2.164, 3.986, 10.039], [3.097, 0.955, 10.038], [0.628, 5.502, 10.038], [5.889, 2.47, 10.039], [3.42, 7.018, 10.038], [-2.475, 4.558, 11.874], [-0.006, 0.01, 11.874], [0.317, 6.074, 11.874], [2.786, 1.526, 11.874], [3.11, 7.589, 11.874], [5.578, 3.042, 11.874], [-3.397, 6.258, 11.836], [-0.929, 1.71, 11.836], [-0.605, 7.774, 11.836], [1.864, 3.226, 11.836], [7.124, 0.195, 11.836], [4.656, 4.742, 11.836], [-2.296, 7.557, 12.763], [0.173, 3.01, 12.763], [0.497, 9.073, 12.763], [2.965, 4.526, 12.763], [8.226, 1.494, 12.763], [5.757, 6.041, 12.763], [1.717, 0.167, 12.761], [-0.752, 4.714, 12.762], [4.509, 1.683, 12.762], [2.04, 6.23, 12.762], [7.301, 3.198, 12.761], [4.832, 7.746, 12.762], [-1.916, 6.868, 14.362], [0.552, 2.319, 14.362], [0.876, 8.384, 14.362], [3.344, 3.835, 14.362], [8.605, 0.804, 14.362], [6.137, 5.352, 14.362], [1.527, 0.517, 13.711], [-0.942, 5.064, 13.712], [4.319, 2.032, 13.711], [1.85, 6.58, 13.711], [7.111, 3.548, 13.711], [4.643, 8.096, 13.711], [4.566, 1.578, 2.001], [2.098, 6.124, 2.0], [7.358, 3.093, 2.001], [4.89, 7.641, 2.0], [-0.695, 4.609, 2.0], [1.775, 0.061, 2.0], [3.095, 4.287, 2.646], [0.626, 8.835, 2.646], [5.887, 5.803, 2.646], [8.356, 1.256, 2.646], [-2.166, 7.319, 2.646], [0.303, 2.772, 2.646]], "held_atoms": [0, 1, 2, 3, 4, 5, 6, 7, 8, 9, 10, 11, 12, 13, 14, 15, 16, 17, 18, 19, 20, 21, 22, 23, 24, 25, 26, 27, 28, 29, 30, 31, 32, 33, 34, 35, 36, 37, 38, 39, 40, 41, 42, 43, 44, 45, 46, 47, 108, 109, 110, 111, 112, 113, 114, 115, 116, 117, 118, 119], "kicked_atoms": [84, 96], "direction_of_the_kick": [0, 0, 1], "moves_of_over_0.2_Å_by_the_end_of_the_trial_at_11.17_eV": {"N 78": [-0.1, -0.22, -0.04], "N 80": [0.24, -0.03, -0.04], "Ga 84": [-0.86, 1.51, 3.96], "Ga 85": [0.11, -0.2, 0.18], "Ga 89": [0.05, -0.01, 0.2], "N 90": [-0.03, 0.07, -0.3], "F 96": [-0.95, 1.69, 4.05], "F 97": [-0.32, 0.62, 0.37], "F 98": [-0.52, -0.07, 0.19], "F 99": [0.22, 0.11, 0.15], "F 100": [-0.18, -0.11, 0.15], "F 101": [0.34, 0.44, 0.2], "H 102": [0.22, -0.41, -0.23]}}, "run_times": ["r²SCAN relaxation in VASP (120 atoms): 674 s on 32 vCPUs (AMD EPYC).", "single point in VASP (r²SCAN), 6 runs (118 to 120 atoms): 191 to 1,411 s each on 32 vCPUs (AMD EPYC, Intel Xeon).", "single points of a free atom or molecule in VASP, in several spin states (r²SCAN), 3 runs (2 atoms): 60 to 74 s each on 16 vCPUs (AMD EPYC).", "a leg of a r²SCAN trajectory in VASP, 13 runs (120 atoms): 564 to 4,961 s each on 32 vCPUs (AMD EPYC, Intel Xeon).", "single points in VASP (r²SCAN, r²SCAN+rVV10, PBEsol, RPBE), 2 runs (118 to 120 atoms): 328 to 381 s each on 32 vCPUs (AMD EPYC).", "single points of a free atom or molecule in VASP, in several spin states (r²SCAN, r²SCAN+rVV10, PBEsol, RPBE) (2 atoms): 113 s on 16 vCPUs (AMD EPYC).", "r²SCAN single point in VASP, with Bader's charges by critic2 (120 atoms): 165 s on 32 vCPUs (AMD EPYC).", "single points in VASP (r²SCAN, HSE06), 2 runs (118 to 120 atoms): 1,279 to 1,701 s each on 32 vCPUs (AMD EPYC, Intel Xeon).", "single points of a free atom or molecule in VASP, in several spin states (r²SCAN, HSE06) (2 atoms): 103 s on 16 vCPUs (AMD EPYC)."]}